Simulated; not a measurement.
{"material": "amorphous GaLaO₃ on monolayer WSe₂", "family": "amorphous insulators on monolayer channels", "design": {"channel": "WSe2", "host": "Ga", "guest": "La", "share": 0.5, "nitrogen": 0}, "what": "one periodic stack of amorphous GaLaO₃ and monolayer WSe₂, with two interfaces", "formula": "Ga25La25W12H8O79Se24", "method": "A stack is periodic, with one perfect trigonal prismatic sheet of 12 formula units between the two faces of a film of the insulator. The film was melted and quenched alone by the learned potential PET-MAD, with every mass set to 25 u, and four hydrogens on each face, which extra anions balance (two H₂O in an oxide). Restraints kept it within 21 Å, the anions apart, and each hydrogen on an anion near its face. That potential, with D3's dispersion, laid the sheet on the film and set the stack's height. Then r²SCAN+rVV10 relaxed its atoms for up to about eight steps at Γ, and r²SCAN at one other k-point lined up the sheet and the film's middle by the potentials at their atoms. The insulator's edges are medians over 6 cells of the glass alone, which PET-MAD quenched and r²SCAN relaxed. They are from PBE0 with 1/ε∞ of exact exchange, in one snapshot of PET-MAD's zero-point and 300 K vibrations. The sheet is cut from the 2H crystal, as r²SCAN+rVV10 relaxes that. Its edges are the free sheet's in HSE06, each moved as spin–orbit coupling moves r²SCAN's. The code is our DFT code, but for the crystal, the spin–orbit shifts and the glass's ε∞, which are VASP's.", "check_against_measurements": {"summary": "This method failed its check, against 20 barriers for holes by photoemission on MoS₂ and WS₂ of one or more layers. A change of insulator was 1.31 eV off (root mean square), where 0.5 was allowed and predicting no change gives 1.28. The values were 1.0 eV off, and the worst, one each of TiO₂ and ZnO, 2.5 eV. Three changes of channel on silica were 0.95 eV off, against 0.57. Six conduction edges by internal photoemission were from 0.4 eV too low to 1.4 eV too high. These figures are from before hydrogen was tethered to the anions in the melt. The channel's gap, which the barrier for electrons subtracts, is unchecked, as are the density, the permittivity and the bonds.", "properties": {}}, "caveats": ["The barriers rest on the dipoles of the film's faces, which the potential and the assumed amount of hydrogen set, and the standard errors leave that out. The potential feels no long-range field, and nothing keeps a film unpolarised. So a stack's barriers are for the film's middle, between faces whose own can differ by 2 eV. An insulator that is grown on a sheet may meet it quite differently, and its screening of the sheet's gap isn't included.", "A stack has a gap if r²SCAN gives it over 0.3 eV at its one k-point. The others are averaged in, and the mean is unsound if they are the majority.", "By our own rule, a cell is partly crystallised if its cations' strongest Bragg peak is over half a perfect crystal's. Glassy ones have 0.15 to 0.4 of it, and some lie between.", "The hybrid's gaps of these glasses can miss those of real films by about 2 eV either way. Silica's is 9.9 eV against a measured 8.9 (Afanas'ev and Stesmans, 2000).", "The quick quench leaves defects in some films, such as molecules of water, or silicon with under four anions."], "this_stack": {"electron_barrier_ev": 2.524, "hole_barrier_ev": 0.99, "r2scan_gap_at_one_k_point_ev": 1.91}, "mean_of_all_stacks": {"electron_barrier_ev": 1.962, "hole_barrier_ev": 1.552, "percent_with_a_gap": 100.0}, "partly_crystallised": false, "strongest_bragg_peak_of_the_cations": 0.208, "closest_pair_across_without_hydrogen": {"atoms": "Se–O", "angstrom": 2.96}, "hydrogens_on_no_anion": 0, "oxygens_with_two_or_more_hydrogens": 0, "quench_ps": 14.7, "structure_from_learned_potential": {"lattice_angstrom": [[11.424, 0.0, 0.0], [-5.712, 9.894, 0.0], [0.0, 0.0, 26.468]], "sites_fractional": [["W", 0.1874, 0.6605, 0.0512], ["Se", 0.8517, 0.3261, 0.9887], ["Se", 0.853, 0.3264, 0.1144], ["W", 0.352, 0.9941, 0.0512], ["Se", 0.0199, 0.6601, 0.9906], ["Se", 0.0186, 0.659, 0.1137], ["W", 0.1858, 0.1602, 0.0518], ["Se", 0.8531, 0.8269, 0.9899], ["Se", 0.8523, 0.8264, 0.1148], ["W", 0.3538, 0.4926, 0.0506], ["Se", 0.0188, 0.1588, 0.9886], ["Se", 0.0189, 0.1601, 0.1145], ["W", 0.5197, 0.8282, 0.0515], ["Se", 0.1863, 0.4929, 0.9882], ["Se", 0.188, 0.4928, 0.1123], ["W", 0.5175, 0.3255, 0.0521], ["Se", 0.1853, 0.9936, 0.9884], ["Se", 0.1863, 0.9942, 0.1148], ["W", 0.6859, 0.6595, 0.0518], ["Se", 0.3519, 0.3247, 0.9886], ["Se", 0.3521, 0.3277, 0.1148], ["W", 0.8523, 0.9937, 0.0519], ["Se", 0.5205, 0.6616, 0.9884], ["Se", 0.5189, 0.6601, 0.1136], ["W", 0.6856, 0.1597, 0.0518], ["Se", 0.3532, 0.8275, 0.9885], ["Se", 0.3513, 0.827, 0.1136], ["W", 0.8507, 0.4913, 0.0519], ["Se", 0.5196, 0.1604, 0.9885], ["Se", 0.5187, 0.1592, 0.1147], ["W", 0.02, 0.8283, 0.0522], ["Se", 0.6838, 0.4915, 0.9896], ["Se", 0.6854, 0.4926, 0.115], ["W", 0.0187, 0.3254, 0.051], ["Se", 0.6863, 0.994, 0.9888], ["Se", 0.6856, 0.9933, 0.1146], ["O", 0.4519, 0.9846, 0.8044], ["Ga", 0.729, 0.1407, 0.3155], ["O", 0.1753, 0.1754, 0.781], ["O", 0.1829, 0.1184, 0.5342], ["La", 0.3616, 0.394, 0.7933], ["O", 0.111, 0.4606, 0.4673], ["Ga", 0.6912, 0.7494, 0.7648], ["La", 0.8562, 0.6257, 0.5607], ["O", 0.9964, 0.5288, 0.323], ["O", 0.016, 0.9071, 0.8313], ["Ga", 0.4193, 0.9415, 0.3574], ["Ga", 0.0326, 0.9475, 0.5398], ["La", 0.5034, 0.6867, 0.3943], ["La", 0.661, 0.3008, 0.4647], ["O", 0.4832, 0.1102, 0.3842], ["O", 0.6362, 0.3726, 0.6563], ["La", 0.1738, 0.2197, 0.6818], ["Ga", 0.4796, 0.5698, 0.5116], ["La", 0.95, 0.6936, 0.7729], ["O", 0.2426, 0.7909, 0.653], ["La", 0.4965, 0.3305, 0.34], ["La", 0.5283, 0.5097, 0.6505], ["O", 0.1012, 0.5318, 0.2124], ["O", 0.8893, 0.3582, 0.7061], ["O", 0.8699, 0.6513, 0.8898], ["Ga", 0.6253, 0.9034, 0.2596], ["O", 0.4323, 0.8059, 0.7278], ["O", 0.3971, 0.6724, 0.4969], ["O", 0.3767, 0.8043, 0.4018], ["O", 0.1988, 0.7515, 0.4847], ["O", 0.5602, 0.7464, 0.6439], ["O", 0.8589, 0.8309, 0.7343], ["La", 0.9835, 0.0831, 0.3132], ["Ga", 0.9195, 0.3936, 0.7759], ["Ga", 0.8103, 0.453, 0.3216], ["O", 0.6169, 0.5887, 0.3544], ["O", 0.7271, 0.4304, 0.3833], ["La", 0.2767, 0.739, 0.8046], ["O", 0.9602, 0.1247, 0.4651], ["O", 0.75, 0.173, 0.6246], ["O", 0.7126, 0.2826, 0.296], ["La", 0.8636, 0.1295, 0.5498], ["O", 0.9433, 0.1289, 0.7052], ["La", 0.2603, 0.0355, 0.8204], ["O", 0.0707, 0.2585, 0.5993], ["Ga", 0.9323, 0.8199, 0.6715], ["O", 0.1023, 0.9768, 0.6704], ["La", 0.7891, 0.6518, 0.4226], ["O", 0.0791, 0.8333, 0.5766], ["O", 0.4042, 0.1721, 0.2699], ["O", 0.8378, 0.1433, 0.3671], ["O", 0.6792, 0.894, 0.7897], ["O", 0.8738, 0.8423, 0.3315], ["O", 0.0673, 0.5705, 0.7713], ["O", 0.6424, 0.9222, 0.563], ["O", 0.7892, 0.7254, 0.6294], ["Ga", 0.8576, 0.7987, 0.8645], ["Ga", 0.3619, 0.1105, 0.4323], ["Ga", 0.2187, 0.2847, 0.5655], ["Ga", 0.0891, 0.4837, 0.2789], ["O", 0.9024, 0.473, 0.6009], ["La", 0.0764, 0.547, 0.6622], ["O", 0.4438, 0.1002, 0.4904], ["O", 0.6621, 0.8909, 0.4303], ["O", 0.186, 0.9943, 0.4253], ["O", 0.7873, 0.0589, 0.2646], ["O", 0.6503, 0.0816, 0.7178], ["O", 0.212, 0.8355, 0.8712], ["Ga", 0.693, 0.7985, 0.591], ["O", 0.3915, 0.9298, 0.57], ["La", 0.19, 0.2771, 0.4421], ["Ga", 0.5661, 0.9525, 0.7671], ["Ga", 0.2105, 0.5969, 0.5106], ["O", 0.7943, 0.522, 0.4857], ["O", 0.1401, 0.7911, 0.2231], ["O", 0.8107, 0.5934, 0.2843], ["Ga", 0.727, 0.6906, 0.3032], ["Ga", 0.8235, 0.1809, 0.6889], ["La", 0.4051, 0.147, 0.5758], ["O", 0.3445, 0.588, 0.7938], ["O", 0.7814, 0.4341, 0.7916], ["O", 0.9753, 0.6862, 0.6885], ["O", 0.3981, 0.069, 0.6711], ["O", 0.6209, 0.7391, 0.2659], ["La", 0.9363, 0.0707, 0.7928], ["Ga", 0.107, 0.8264, 0.4526], ["La", 0.6602, 0.4292, 0.8597], ["O", 0.4172, 0.2903, 0.4241], ["La", 0.3618, 0.9619, 0.2363], ["O", 0.2788, 0.4783, 0.3875], ["O", 0.2739, 0.4924, 0.6867], ["O", 0.4093, 0.3308, 0.7161], ["O", 0.3928, 0.4359, 0.2852], ["O", 0.0245, 0.7145, 0.3967], ["O", 0.2771, 0.8855, 0.3143], ["O", 0.3437, 0.3022, 0.6134], ["Ga", 0.2283, 0.9234, 0.6886], ["O", 0.5489, 0.6065, 0.7348], ["O", 0.1816, 0.6203, 0.5761], ["O", 0.267, 0.5971, 0.2987], ["O", 0.1927, 0.8763, 0.7569], ["O", 0.6071, 0.6199, 0.5615], ["O", 0.7336, 0.6692, 0.8187], ["La", 0.392, 0.598, 0.2334], ["Ga", 0.2167, 0.7961, 0.5817], ["O", 0.5749, 0.5934, 0.4543], ["O", 0.8102, 0.9245, 0.8827], ["La", 0.5003, 0.9174, 0.4915], ["O", 0.4805, 0.4666, 0.8753], ["La", 0.5133, 0.918, 0.6423], ["Ga", 0.3989, 0.631, 0.7248], ["O", 0.0809, 0.3229, 0.2895], ["O", 0.9611, 0.8158, 0.4884], ["Ga", 0.7359, 0.3292, 0.6132], ["O", 0.9235, 0.2569, 0.8069], ["O", 0.3205, 0.4043, 0.5164], ["O", 0.1905, 0.2167, 0.3543], ["O", 0.5612, 0.9759, 0.3127], ["O", 0.1064, 0.0032, 0.2601], ["O", 0.881, 0.9378, 0.5675], ["O", 0.4734, 0.8366, 0.221], ["O", 0.4778, 0.2707, 0.8143], ["La", 0.154, 0.6002, 0.3979], ["La", 0.5548, 0.2446, 0.7288], ["Ga", 0.2453, 0.387, 0.3258], ["La", 0.0446, 0.7862, 0.307], ["O", 0.6297, 0.2897, 0.556], ["Ga", 0.7992, 0.0675, 0.4314], ["O", 0.7212, 0.1348, 0.4783], ["H", 0.12, 0.7027, 0.2108], ["H", 0.3131, 0.1581, 0.2677], ["H", 0.083, 0.9763, 0.2254], ["H", 0.0337, 0.461, 0.1916], ["H", 0.1421, 0.8061, 0.8962], ["H", 0.4893, 0.5461, 0.8915], ["H", 0.9259, 0.6649, 0.9191], ["H", 0.72, 0.895, 0.8716]]}, "structure_after_r2scan": {"lattice_angstrom": [[11.424, 0.0, 0.0], [-5.712, 9.894, 0.0], [0.0, 0.0, 26.468]], "sites_fractional": [["W", 0.2083, 0.6621, 0.05], ["Se", 0.8738, 0.3279, 0.9877], ["Se", 0.8739, 0.3286, 0.1134], ["W", 0.373, 0.9954, 0.0502], ["Se", 0.0418, 0.6627, 0.9882], ["Se", 0.0409, 0.6621, 0.1129], ["W", 0.2073, 0.163, 0.0512], ["Se", 0.8756, 0.8306, 0.9886], ["Se", 0.8744, 0.8291, 0.1142], ["W", 0.3749, 0.4953, 0.05], ["Se", 0.0403, 0.1621, 0.9877], ["Se", 0.0401, 0.1626, 0.1142], ["W", 0.5411, 0.8309, 0.0504], ["Se", 0.208, 0.4948, 0.9869], ["Se", 0.2098, 0.4965, 0.1132], ["W", 0.5392, 0.3282, 0.0514], ["Se", 0.207, 0.997, 0.9875], ["Se", 0.2077, 0.9963, 0.1142], ["W", 0.7083, 0.6625, 0.0505], ["Se", 0.3734, 0.3277, 0.9874], ["Se", 0.3737, 0.3298, 0.1145], ["W", 0.8731, 0.996, 0.051], ["Se", 0.5421, 0.6639, 0.9873], ["Se", 0.5416, 0.6635, 0.1129], ["W", 0.7069, 0.1612, 0.0511], ["Se", 0.3745, 0.8298, 0.9867], ["Se", 0.3723, 0.8283, 0.1129], ["W", 0.8734, 0.495, 0.0505], ["Se", 0.541, 0.1625, 0.9878], ["Se", 0.5395, 0.161, 0.1141], ["W", 0.0416, 0.83, 0.051], ["Se", 0.7049, 0.4933, 0.9881], ["Se", 0.7076, 0.4956, 0.1141], ["W", 0.0415, 0.3292, 0.0507], ["Se", 0.7076, 0.9969, 0.9873], ["Se", 0.7065, 0.995, 0.1146], ["O", 0.4501, 0.9959, 0.8036], ["Ga", 0.7249, 0.1416, 0.3169], ["O", 0.166, 0.1775, 0.7799], ["O", 0.1767, 0.1185, 0.5334], ["La", 0.3528, 0.4037, 0.7902], ["O", 0.1115, 0.4649, 0.4637], ["Ga", 0.685, 0.7493, 0.7661], ["La", 0.8498, 0.6319, 0.5633], ["O", 0.9965, 0.5276, 0.3218], ["O", 0.0066, 0.9133, 0.8357], ["Ga", 0.4182, 0.9423, 0.3591], ["Ga", 0.0279, 0.9469, 0.539], ["La", 0.5017, 0.6854, 0.3986], ["La", 0.6559, 0.3013, 0.4681], ["O", 0.4813, 0.1111, 0.3852], ["O", 0.6361, 0.3722, 0.661], ["La", 0.1672, 0.2195, 0.6819], ["Ga", 0.4729, 0.5665, 0.5135], ["La", 0.9432, 0.6921, 0.772], ["O", 0.2352, 0.7875, 0.6519], ["La", 0.4961, 0.3276, 0.3408], ["La", 0.5219, 0.4979, 0.6522], ["O", 0.0592, 0.5159, 0.2082], ["O", 0.8966, 0.3624, 0.7069], ["O", 0.8705, 0.6475, 0.8893], ["Ga", 0.6274, 0.906, 0.2603], ["O", 0.4302, 0.8161, 0.7283], ["O", 0.3951, 0.6721, 0.4954], ["O", 0.3754, 0.8054, 0.4034], ["O", 0.1994, 0.7563, 0.4878], ["O", 0.5287, 0.73, 0.65], ["O", 0.8543, 0.838, 0.7362], ["La", 0.9781, 0.0806, 0.3124], ["Ga", 0.9134, 0.3928, 0.7771], ["Ga", 0.8105, 0.4528, 0.3237], ["O", 0.612, 0.5886, 0.3558], ["O", 0.7254, 0.4296, 0.3852], ["La", 0.2738, 0.7417, 0.8035], ["O", 0.9576, 0.1283, 0.4668], ["O", 0.7454, 0.1752, 0.6254], ["O", 0.7081, 0.2835, 0.2975], ["La", 0.8569, 0.1207, 0.5529], ["O", 0.9349, 0.1247, 0.7047], ["La", 0.2552, 0.0403, 0.8189], ["O", 0.0633, 0.2573, 0.5994], ["Ga", 0.9241, 0.8239, 0.6731], ["O", 0.0958, 0.9779, 0.6702], ["La", 0.7877, 0.6515, 0.4246], ["O", 0.077, 0.8351, 0.5765], ["O", 0.4032, 0.1649, 0.2686], ["O", 0.8343, 0.1444, 0.3684], ["O", 0.6724, 0.8925, 0.7937], ["O", 0.8722, 0.8424, 0.3341], ["O", 0.0594, 0.5702, 0.7773], ["O", 0.6335, 0.9157, 0.5694], ["O", 0.7738, 0.7266, 0.634], ["Ga", 0.8499, 0.7931, 0.8663], ["Ga", 0.3561, 0.1108, 0.4323], ["Ga", 0.2111, 0.2832, 0.5654], ["Ga", 0.0846, 0.4835, 0.2739], ["O", 0.8949, 0.4766, 0.6013], ["La", 0.0762, 0.5449, 0.6604], ["O", 0.4372, 0.1006, 0.4906], ["O", 0.6598, 0.8931, 0.432], ["O", 0.1822, 0.9905, 0.4242], ["O", 0.7863, 0.0642, 0.2652], ["O", 0.6495, 0.0857, 0.7197], ["O", 0.2106, 0.8445, 0.872], ["Ga", 0.6739, 0.7892, 0.5963], ["O", 0.3862, 0.9276, 0.57], ["La", 0.1823, 0.281, 0.4417], ["Ga", 0.564, 0.9568, 0.7692], ["Ga", 0.2082, 0.5964, 0.5092], ["O", 0.7901, 0.5224, 0.4892], ["O", 0.1342, 0.7898, 0.2218], ["O", 0.8067, 0.5919, 0.2869], ["Ga", 0.7256, 0.6911, 0.3059], ["Ga", 0.8202, 0.1842, 0.6895], ["La", 0.3922, 0.1405, 0.5761], ["O", 0.352, 0.6026, 0.7898], ["O", 0.7699, 0.4281, 0.7899], ["O", 0.9686, 0.6899, 0.6881], ["O", 0.3898, 0.0645, 0.6706], ["O", 0.6265, 0.7435, 0.2663], ["La", 0.931, 0.0707, 0.791], ["Ga", 0.1049, 0.8248, 0.4531], ["La", 0.6502, 0.4351, 0.8562], ["O", 0.4096, 0.2899, 0.423], ["La", 0.3583, 0.9502, 0.2398], ["O", 0.2761, 0.4816, 0.3822], ["O", 0.2675, 0.491, 0.689], ["O", 0.4002, 0.3249, 0.7159], ["O", 0.3902, 0.4308, 0.2844], ["O", 0.0215, 0.7113, 0.3974], ["O", 0.2716, 0.8788, 0.3173], ["O", 0.3359, 0.2998, 0.613], ["Ga", 0.2177, 0.9183, 0.6875], ["O", 0.548, 0.6041, 0.7352], ["O", 0.178, 0.6154, 0.575], ["O", 0.2631, 0.6076, 0.2876], ["O", 0.1852, 0.8761, 0.7564], ["O", 0.594, 0.6143, 0.5655], ["O", 0.7311, 0.6675, 0.8185], ["La", 0.4031, 0.5979, 0.2339], ["Ga", 0.2107, 0.7915, 0.5795], ["O", 0.5738, 0.5903, 0.4577], ["O", 0.7632, 0.8748, 0.8944], ["La", 0.4934, 0.917, 0.4922], ["O", 0.4776, 0.4864, 0.8725], ["La", 0.5051, 0.9247, 0.6444], ["Ga", 0.4105, 0.6464, 0.7161], ["O", 0.0814, 0.3251, 0.2862], ["O", 0.9579, 0.8146, 0.4879], ["Ga", 0.7299, 0.3305, 0.6145], ["O", 0.9122, 0.2532, 0.8083], ["O", 0.3095, 0.4048, 0.5163], ["O", 0.1807, 0.2126, 0.3544], ["O", 0.5569, 0.9749, 0.3124], ["O", 0.0983, 0.9983, 0.2605], ["O", 0.8738, 0.9296, 0.5671], ["O", 0.4838, 0.8423, 0.2177], ["O", 0.465, 0.272, 0.8152], ["La", 0.1542, 0.6028, 0.3948], ["La", 0.5446, 0.2379, 0.7315], ["Ga", 0.2399, 0.3797, 0.3238], ["La", 0.0393, 0.7837, 0.3082], ["O", 0.6173, 0.2901, 0.559], ["Ga", 0.7962, 0.07, 0.4332], ["O", 0.716, 0.1337, 0.4811], ["H", 0.1058, 0.6974, 0.2115], ["H", 0.3137, 0.1546, 0.2655], ["H", 0.079, 0.9647, 0.2263], ["H", 0.9776, 0.4426, 0.1941], ["H", 0.1225, 0.8136, 0.8863], ["H", 0.5017, 0.5797, 0.8767], ["H", 0.9372, 0.6616, 0.9145], ["H", 0.6994, 0.8707, 0.8688]]}, "definitions": "The barrier for holes is the channel's valence edge less the insulator's, and that for electrons is the insulator's conduction edge less the channel's. By our own rule, the glass's valence edge passes over one filled level for every 20 anions, which in oxides usually puts it 0.2 to 0.7 eV under the highest, and with nitrogen can put it further. Its conduction edge passes over up to as many empty levels that are spread over fewer than ten atoms.", "run_times": ["r²SCAN and HSE06 on the channel in our DFT code, 2 runs (3 to 12 atoms): 24 to 45 s each on 16 vCPUs (AMD EPYC, Intel Xeon).", "melt, quench and vibrations of the glass with PET-MAD, 6 runs (105 atoms): 1,977 to 2,139 s each on 4 vCPUs (AMD EPYC).", "r²SCAN relaxation of the glass in our DFT code, 6 runs (105 atoms): 121 to 1,697 s each on 16 vCPUs (AMD EPYC).", "levels of the glass in our DFT code, once with HSE06 and twice with dielectric-dependent PBE0, 6 runs (105 atoms): 342 to 593 s each on 16 vCPUs (AMD EPYC, Intel Xeon).", "melt and quench of the film with PET-MAD, 16 runs (137 atoms): 2,317 to 4,117 s each on 4 vCPUs (AMD EPYC).", "relaxation of the sheet on the film with PET-MAD and D3, 16 runs (173 atoms): 213 to 679 s each on 4 vCPUs (AMD EPYC, Intel Xeon).", "r²SCAN+rVV10 relaxation of the stack in our DFT code, 16 runs (173 atoms): 102 to 231 s each on 16 vCPUs (AMD EPYC, Intel Xeon)."]}